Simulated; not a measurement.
{"formula": "ZrTi4Rh5", "space_group": "P4/mmm", "property": "orbital make-up of the electronic states", "method": {"name": "r²SCAN, with Löwdin's projections of the states", "program": "our DFT code", "known_error": "In our tests on 61 crystals, our DFT code and VASP agreed within 0.05 eV on a centre and 1 point on a share nine times in ten, but another choice of orbitals often changes a share by 10 to 60% of itself, and typically moves a centre by 0.1 eV, or by 0.3 for an early metal's d and 0.7 for a metal's p."}, "notes": ["Our DFT code projects the states on free atoms' orbitals, made orthogonal by Löwdin's method, and our own script averages over energy, so counts and shares are approximate.", "A shell's centre is the mean energy of the middle 80% of its filled states, over all its element's atoms, and its marks are the means around their 10% and 90% points. Its count includes its share of the bonds, so a formally empty shell has one too.", "Energies are from the Fermi level, and states are counted down to −12 eV, or −17 for Zr 4d and Ti 3d. A shell may have gaps between its marks, so its centre is a mean and needn't be a level. Weight in a distant band can pull a mark far out, and the centre too.", "Densities of states are of both spins, and are converged to about 5%, except beside narrow peaks and in dips. Those at the Fermi level are averaged over about 0.1 eV, so beside a steep edge they take in its tail.", "The rest of the states lies in shells that aren't named, such as most elements' outer s, or in no orbital, as between the atoms. Most metals' empty p shells aren't projected on, so their neighbours' counts and shares take in part of that weight."], "values": {"filled_shells": {"Zr 4d": {"electrons_per_atom": 3.0, "centre_eV": -2.15, "lower_mark_eV": -4.5, "upper_mark_eV": -0.3}, "Ti 3d": {"electrons_per_atom": 2.7, "centre_eV": -2.99, "lower_mark_eV": -5.0, "upper_mark_eV": -0.4}, "Rh 4d": {"electrons_per_atom": 8.3, "centre_eV": -3.56, "lower_mark_eV": -5.0, "upper_mark_eV": -1.9}}, "states_at_the_fermi_level_per_eV_per_atom": 0.96, "mean_states_per_eV_per_atom_in_ranges_from_the_fermi_level": {"−1.5 to 0 eV": 0.5, "−0.3 to 0 eV": 0.74, "0 to 0.3 eV": 1.36, "0 to 1.5 eV": 1.59}, "shares_at_the_fermi_level_percent": {"Ti 3d": 48, "Rh 4d": 33, "Zr 4d": 11, "the rest": 8}, "states_at_the_fermi_level_per_eV_per_atom_of_its_element": {"Zr 4d": 1.04, "Ti 3d": 1.16, "Rh 4d": 0.64}}, "structure": {"cell": {"a": 3.069, "c": 16.267}, "sites": [["Zr", "1a", 0, 0, 0], ["Ti", "2g", 0, 0, 0.2112], ["Ti", "2g", 0, 0, 0.405], ["Rh", "1d", 0.5, 0.5, 0.5], ["Rh", "2h", 0.5, 0.5, 0.1247], ["Rh", "2h", 0.5, 0.5, 0.3105]], "relaxed_in": "r²SCAN", "starting_structure": "a calculated one from the Alexandria database"}, "ground_state": {"method": "r²SCAN", "program": "our DFT code", "energy_above_hull_meV_per_atom": 35, "magnetic_order": "none"}, "notes_on_the_results": {"notes": ["Within 1.5 eV of the Fermi level the density of states, per eV and atom and averaged over about 0.1 eV, is highest (2.01) at +1.05 eV. Within 1.5 eV of the Fermi level it is lowest (0.29) at −1.05 eV."]}, "run_times": {"this_property": ["Our DFT code, r²SCAN single point with density of states (10 atoms, 432 k-points, 1,764-point k-mesh for the density of states): 18 s on 16 vCPUs (AMD EPYC)."]}}